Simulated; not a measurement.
{"guest": "N", "face": "C54-TiSi₂(111)", "about": "N on the face and between the atoms under it. That bears on whether it gathers at the face of a growing film of TiSi2, or is buried in it. The face was cut from the crystal with a = 4.81, b = 8.27, c = 8.54 Å, with Si outermost.", "coverage": "1 N atom in the cell, or 1.5 on each nm²", "method": "Plane-wave PAW DFT in VASP 6.6.1, with its usual datasets at 450 eV. rev-vdW-DF2 made the structures, from the proposals of the learned potential PET-MAD. RPBE, BEEF-vdW and r²SCAN+rVV10 are single points on those, with all lengths scaled to each one's own lattice. The face is an ideal one, in a small cell with no other defect, and energies are electronic unless they say otherwise. The slab is Ti18Si36, 10.6 Å thick with its lowest 15 atoms held, in a cell of 0.68 nm² by 24.4 Å. Its k-mesh is 3×2 shifted for structures and 5×4 shifted for energies, which are extrapolated from a Gaussian smearing of 0.2 eV, and have a dipole correction. The slab's runs have no spin, and each state was tested for a magnet from one start in rev-vdW-DF2. As the clean slab relaxed, an atom moved by 1.07 Å from the ideal cut. Against rev-vdW-DF2's, lengths are +0.7% in RPBE, -0.1% in BEEF-vdW, -0.4% in r²SCAN+rVV10. A depth is measured from the surface that a ball of radius 4 Å traces as it rolls over the film's nuclei. An atom is on the face where that is negative, shallow down to 2.15 Å, and deep from there to 4.3 Å.", "search": "PET-MAD relaxed 224 starts of the atom, on the face and under it, and found 47 minima that leave the other atoms on their sites. DFT relaxed the lowest few of each zone. A zone's state is the lowest that ended there. Any structure in which whole planes of the film had slid was set aside, even if lower, since these values are for the unfaulted film. PET-MAD then tried 96 bands between near minima, and 48 pushes of the atom. A top is the highest saddle that DFT converged on the lowest route that was found between two states, and was followed down on both sides. A route may begin at any site on the face whose depth is less than −0.8 Å, since moves along the face are taken to be easier. A lower state or route may exist, and a hop this near the face needn't have the bulk's barrier. Last, as a test, each buried state with a film atom over 0.6 Å off its clean site was shaken at random, by about 0.08 Å an atom, and relaxed again. One such shake can miss an unstable state.", "known_errors": ["Our check against measurements, mostly quoted ones, had only lone atoms in pure metals, with no halogen and only two on a lattice site. It added the interstitials' zero-point energies. For the deepest H's energy against the enthalpy of solution in the bulk, in 14 cases (H), rev-vdW-DF2 was off by a mean 0.11 eV (24% of their mean size), and by 21% in the changes between them, which met our mark. The first figure is 42% in RPBE, 52% in BEEF-vdW and 23% in r²SCAN+rVV10. For the face's state against the deepest, beside the enthalpy of segregation, in 15 cases (C, S, Si and H), rev-vdW-DF2 was off by a mean 0.29 eV (23% of their mean size), and by 56% in the changes between them, which missed our mark. The first figure is 25% in RPBE, 25% in BEEF-vdW and 30% in r²SCAN+rVV10. Those on a lattice site were off by 0.70 eV (50%) and 0.75 eV (79%), against measurements that we had marked beforehand as weak.", "For the barriers against measured ones, most of which are of diffusion in the bulk and were set beside the inner hop's, in 15 cases (C, H, N and O), rev-vdW-DF2 was off by a mean 0.24 eV (18% of their mean size), and by 34% in the changes between them, which missed our mark. The first figure is 17% in RPBE, 19% in BEEF-vdW and 19% in r²SCAN+rVV10.", "In random samples, the differences between a case's states and tops moved by a mean 0.01 eV (1% of their mean size) and at most 0.10 eV, in 174 cases, with two more k-points each way in rev-vdW-DF2. Lone atoms' formation energies then moved by a mean 0.01 eV (1% of their mean size) and at most 0.14 eV, in 171 cases. The Bader charges' grid wasn't tested.", "Our DFT code, a second code with its own datasets, differed on the energies between states and tops by a mean 0.02 eV (1% of their mean size) and at most 0.14 eV, in 122 cases, and in r²SCAN+rVV10 by a mean 0.02 eV (1% of their mean size) and at most 0.15 eV, in 122 cases. It didn't repeat the formation energies.", "On lattice sites, a larger slab moved those differences in rev-vdW-DF2 by a mean 0.11 eV (13% of their mean size) and at most 0.53 eV, in 18 cases, and the formation energies by a mean 0.09 eV (5% of their mean size) and at most 0.59 eV, in 20 cases.", "Between the atoms, a larger slab moved those differences in rev-vdW-DF2 by a mean 0.08 eV (4% of their mean size) and at most 0.37 eV, in 9 cases, and the formation energies by a mean 0.05 eV (4% of their mean size) and at most 0.20 eV, in 9 cases.", "With three times the starts, on the same potential, 1 of 119 states and 1 of 15 tops were new or over 0.05 eV lower."], "states": {"on the face": {"formation_energy_eV": {"from": "NH3 less 3/2 H2, in the gas", "rev-vdW-DF2": -0.47, "RPBE": 0.04, "BEEF-vdW": -0.26, "r²SCAN+rVV10": -0.34, "range": "0.51 eV, 184% of their mean size", "signs": "differ"}, "in_rev-vdW-DF2": {"depth_Å": -0.55, "height_over_the_clean_face's_outermost_atoms_Å": 0.0, "nearest_neighbours_Å": {"Si": [1.76, 1.77], "Ti": [2.1, 2.2]}, "bader_charge_e": -2.02, "largest_move_of_a_film_atom_Å": 0.53, "strain_energy_of_the_film_without_its_guests_on_the_structures_mesh_eV": 0.4, "wavenumbers_cm-1": "318 407 767", "it_and_its_neighbours_Å": "N 0.00 0.00 0.00; Si -1.67 -0.12 -0.54; Si 1.72 0.29 0.26; Ti -0.06 1.85 -1.00; Ti 0.58 -1.18 -1.77"}}, "shallow": {"formation_energy_eV": {"from": "NH3 less 3/2 H2, in the gas", "rev-vdW-DF2": 0.22, "RPBE": 0.79, "BEEF-vdW": 0.52, "r²SCAN+rVV10": 0.49, "range": "0.57 eV, 113% of their mean size", "signs": "agree"}, "energy_over_that_on_the_face_eV": {"rev-vdW-DF2": 0.69, "RPBE": 0.76, "BEEF-vdW": 0.78, "r²SCAN+rVV10": 0.83, "range": "0.14 eV, 18% of their mean size", "signs": "agree"}, "in_rev-vdW-DF2": {"depth_Å": 0.17, "height_over_the_clean_face's_outermost_atoms_Å": -0.73, "nearest_neighbours_Å": {"Si": [1.84, 1.89], "Ti": [1.97, 2.19, 2.2]}, "bader_charge_e": -1.99, "largest_move_of_a_film_atom_Å": 0.86, "strain_energy_of_the_film_without_its_guests_on_the_structures_mesh_eV": 1.17, "wavenumbers_cm-1": "366 385 671", "it_and_its_neighbours_Å": "N 0.00 0.00 -0.73; Si 1.03 0.86 0.53; Si 0.58 0.92 -2.28; Ti -1.06 -1.29 -1.77; Ti -1.51 1.57 -0.92; Ti 1.90 -1.09 -0.97"}}, "deep": {"formation_energy_eV": {"from": "NH3 less 3/2 H2, in the gas", "rev-vdW-DF2": 1.09, "RPBE": 1.67, "BEEF-vdW": 1.43, "r²SCAN+rVV10": 1.28, "range": "0.58 eV, 42% of their mean size", "signs": "agree"}, "energy_over_that_on_the_face_eV": {"rev-vdW-DF2": 1.56, "RPBE": 1.64, "BEEF-vdW": 1.69, "r²SCAN+rVV10": 1.63, "range": "0.13 eV, 8% of their mean size", "signs": "agree"}, "in_rev-vdW-DF2": {"depth_Å": 2.31, "height_over_the_clean_face's_outermost_atoms_Å": -3.27, "nearest_neighbours_Å": {"Si": [1.84, 1.85, 1.96], "Ti": [1.98]}, "bader_charge_e": -2.12, "largest_move_of_a_film_atom_Å": 0.38, "strain_energy_of_the_film_without_its_guests_on_the_structures_mesh_eV": 0.75, "wavenumbers_cm-1": "337 505 652", "it_and_its_neighbours_Å": "N 0.00 0.00 -3.27; Si 0.39 1.20 -4.60; Si -0.57 -1.75 -3.37; Si 1.85 -0.63 -3.13; Ti -0.47 0.41 -1.39"}}}, "barriers": {"rates": "By transition-state theory for one atom, at kT/h over the highest in free energy of the top and the two states, with no tunnelling or count of equivalent paths. Only that atom vibrates, harmonically and as in rev-vdW-DF2, with modes under 50 cm⁻¹ raised to that. At a top it has the two modes across its own motion.", "°C": [200, 300, 400], "from the face to the shallow state": {"route": "PET-MAD's route has 1 saddle. DFT tried the tops of 2 routes.", "inward": {"barrier_eV": {"rev-vdW-DF2": 1.19, "RPBE": 1.17, "BEEF-vdW": 1.2, "r²SCAN+rVV10": 1.36, "range": "0.19 eV, 15% of their mean size"}, "rev-vdW-DF2_zero_point_change_to_the_top_eV": -0.03, "rev-vdW-DF2_prefactor_at_300_°C_per_s": "7.5e+12", "log10_rate_constant_per_s": {"rev-vdW-DF2": [0.5, 2.7, 4.2], "RPBE": [0.7, 2.9, 4.4], "BEEF-vdW": [0.4, 2.6, 4.1], "r²SCAN+rVV10": [-1.3, 1.2, 3.0], "range": [2.0, 1.7, 1.4]}}, "outward": {"barrier_eV": {"rev-vdW-DF2": 0.5, "RPBE": 0.41, "BEEF-vdW": 0.42, "r²SCAN+rVV10": 0.53, "range": "0.12 eV, 26% of their mean size"}, "rev-vdW-DF2_zero_point_change_to_the_top_eV": -0.03, "rev-vdW-DF2_prefactor_at_300_°C_per_s": "7.5e+12", "log10_rate_constant_per_s": {"rev-vdW-DF2": [7.8, 8.7, 9.4], "RPBE": [8.7, 9.5, 10.0], "BEEF-vdW": [8.6, 9.4, 9.9], "r²SCAN+rVV10": [7.5, 8.5, 9.1], "range": [1.2, 1.0, 0.9]}}, "top_in_rev-vdW-DF2": {"depth_Å": -0.51, "height_over_the_clean_face's_outermost_atoms_Å": -0.15, "nearest_neighbours_Å": {"Si": [1.77], "Ti": [1.97, 2.0]}, "bader_charge_e": -1.62, "largest_move_of_a_film_atom_Å": 0.56, "strain_energy_of_the_film_without_its_guests_on_the_structures_mesh_eV": 0.8, "wavenumbers_cm-1": "381 603", "it_and_its_neighbours_Å": "N 0.00 0.00 -0.15; Si 1.46 0.80 0.44; Ti -0.31 -1.18 -1.69; Ti -0.84 1.66 -0.87"}, "minima_on_its_two_sides_in_rev-vdW-DF2": {"outer": {"is": "on the face", "depth_Å": -0.55, "eV_against_the_top_on_the_structures_mesh": -1.19}, "inner": {"is": "shallow", "depth_Å": 0.19, "eV_against_the_top_on_the_structures_mesh": -0.52}}}, "from the shallow state to the deep state": {"route": "PET-MAD's route has 5 saddles, of which DFT tried the highest 4. DFT tried the tops of 3 routes.", "inward": {"no_single_barrier_or_rate": "In rev-vdW-DF2 on the structures' mesh, the route passes a minimum 0.67 eV under this state, at a depth of -0.6 Å, from which it has to climb 2.00 eV. That minimum would hold the atom, and the top's height wouldn't give the time that this way takes.", "top_over_this_state_eV": {"rev-vdW-DF2": 1.3, "RPBE": 1.34, "BEEF-vdW": 1.43, "r²SCAN+rVV10": 1.37, "range": "0.13 eV, 10% of their mean size"}}, "outward": {"no_single_barrier_or_rate": "In rev-vdW-DF2 on the structures' mesh, the route passes a minimum 1.54 eV under this state, at a depth of -0.6 Å, from which it has to climb 1.19 eV. That minimum would hold the atom, and the top's height wouldn't give the time that this way takes.", "top_over_this_state_eV": {"rev-vdW-DF2": 0.43, "RPBE": 0.46, "BEEF-vdW": 0.51, "r²SCAN+rVV10": 0.57, "range": "0.14 eV, 28% of their mean size"}}, "top_in_rev-vdW-DF2": {"depth_Å": 1.22, "height_over_the_clean_face's_outermost_atoms_Å": -1.91, "nearest_neighbours_Å": {"Si": [1.77, 2.06], "Ti": [1.92, 1.96]}, "bader_charge_e": -1.87, "largest_move_of_a_film_atom_Å": 0.43, "strain_energy_of_the_film_without_its_guests_on_the_structures_mesh_eV": 1.13, "wavenumbers_cm-1": "523 673", "it_and_its_neighbours_Å": "N 0.00 0.00 -1.91; Si 0.90 -0.80 -3.21; Ti -1.89 0.27 -1.80; Ti 1.59 0.45 -0.85; Si -0.17 -1.29 -0.31"}, "minima_on_its_two_sides_in_rev-vdW-DF2": {"outer": {"is": "shallow", "depth_Å": 1.07, "eV_against_the_top_on_the_structures_mesh": -0.71}, "inner": {"is": "shallow", "depth_Å": 1.8, "eV_against_the_top_on_the_structures_mesh": -0.42}}}}, "run_times": ["rev-vdW-DF2 single points on a crystal at several volumes in VASP (6 atoms): 784 s on 16 vCPUs (AMD EPYC).", "RPBE single points on a crystal at several volumes in VASP (6 atoms): 281 s on 16 vCPUs (AMD EPYC).", "BEEF-vdW single points on a crystal at several volumes in VASP (6 atoms): 917 s on 16 vCPUs (AMD EPYC).", "r²SCAN+rVV10 single points on a crystal at several volumes in VASP (6 atoms): 1,004 s on 16 vCPUs (AMD EPYC).", "a search with the learned potential PET-MAD, 6 runs (54 to 55 atoms): 19 to 3,291 s each on 16 vCPUs (AMD EPYC, Intel Xeon).", "rev-vdW-DF2 relaxation of a slab in VASP, with the learned potential PET-MAD choosing the steps, 15 runs (54 to 55 atoms): 305 to 840 s each on 16 vCPUs (AMD EPYC, Intel Xeon).", "rev-vdW-DF2 single point on a slab in VASP, with Bader's charges by critic2, 6 runs (54 to 55 atoms): 495 to 759 s each on 16 vCPUs (AMD EPYC, Intel Xeon).", "RPBE, BEEF-vdW and r²SCAN+rVV10 single points on a slab in VASP, 6 runs (54 to 55 atoms): 1,650 to 4,024 s each on 16 vCPUs (AMD EPYC).", "rev-vdW-DF2 test for spin in VASP (54 atoms): 1,102 s on 16 vCPUs (AMD EPYC).", "rev-vdW-DF2 test for spin, force constants of a guest, and single point without it in VASP, 5 runs (55 atoms): 1,405 to 4,895 s each on 16 vCPUs (AMD EPYC, Intel Xeon).", "rev-vdW-DF2 search for a saddle in VASP, with the learned potential PET-MAD choosing the steps, 8 runs (55 atoms): 581 to 1,091 s each on 16 vCPUs (AMD EPYC, Intel Xeon).", "rev-vdW-DF2 relaxations from a saddle's two sides in VASP, with the learned potential PET-MAD choosing the steps, 2 runs (55 atoms): 1,495 to 1,799 s each on 16 vCPUs (AMD EPYC).", "rev-vdW-DF2 band between two minima in VASP, with the learned potential PET-MAD choosing the steps (55 atoms): 585 s on 32 vCPUs (AMD EPYC).", "rev-vdW-DF2 relaxation of a molecule, and its single points in four functionals, in VASP, 2 runs (2 to 4 atoms): 132 to 197 s each on 16 vCPUs (AMD EPYC, Intel Xeon)."]}